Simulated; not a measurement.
{"formula": "Na3PdSc3O8", "space_group": "R-3m", "property": "band gap", "method": {"name": "HSE06, without phonons or spin–orbit coupling, but for the values that name the coupling", "program": "dft", "known_error": "We have no test on such crystals, and in our tests on nine compounds of Pd, Pt or Ir without moments, none an oxide, fluoride or chloride, HSE06 missed the measured gap by 0.3 eV on average, either way."}, "notes": ["If this gap lies between the filled and the empty d levels of Pd, excitations within that shell can absorb light far below it.", "Coordinates of k are in the reciprocal axes of the conventional cell."], "structure": {"cell": {"a": 6.241, "c": 16.267}, "sites": [["Na", "9d", 0.5, 0, 0.5], ["Pd", "3a", 0, 0, 0], ["Sc", "9e", 0.5, 0, 0], ["O", "6c", 0, 0, 0.2666], ["O", "18h", 0.1602, 0.8398, 0.0663]], "relaxed_in": "r²SCAN", "starting_structure": "a calculated one from the Alexandria database"}, "values": {"band_gap_eV": 3.38, "gap_type": "direct", "valence_top_at": "zone-boundary point k = (0, 0.5, 1)", "conduction_bottom_at": "zone-boundary point k = (0, 0.5, 1)", "least_direct_gap_eV": 3.38, "band_gap_with_spin_orbit_eV": 3.38}, "ground_state": {"method": "r²SCAN", "program": "dft", "energy_above_hull_meV_per_atom": 9, "band_gap_eV": 2.01, "magnetic_order": "none"}, "notes_on_the_results": {"notes": ["Spin–orbit coupling doesn't change the gap in r²SCAN on this structure, and so is taken not to change HSE06's."]}, "run_times": {"this_property": ["HSE06 single point (15 atoms, 4×4×4 k-mesh): 17 s on 16 vCPUs (Intel Xeon).", "r²SCAN+SOC single point with band energies (15 atoms, 4×4×4 k-mesh, with a search for the band edges over many further k-points): 8 s on 16 vCPUs (Intel Xeon).", "Together these used 6.7 vCPU-minutes.", "Of these, the runs added for a study of the band edges with spin–orbit coupling (methods run: r²SCAN+SOC) used 2.1 vCPU-minutes.", "A calculation may also rest on runs that weren't added for it."]}}